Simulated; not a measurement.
{"formula": "Sr6CaH12", "space_group": "R-3", "property": "orbital make-up of the electronic states", "method": {"name": "r²SCAN, with Löwdin's projections of the states", "program": "our DFT code", "known_error": "In our tests on 61 crystals, our DFT code and VASP agreed within 0.05 eV on a centre and 1 point on a share nine times in ten, but another choice of orbitals often changes a share by 10 to 60% of itself, and typically moves a centre by 0.1 eV, or by 0.3 for an early metal's d and 0.7 for a metal's p."}, "notes": ["Our DFT code projects the states on free atoms' orbitals, made orthogonal by Löwdin's method, and our own script averages over energy, so counts and shares are approximate.", "A shell's centre is the mean energy of the middle 80% of its filled states, over all its element's atoms, and its marks are the means around their 10% and 90% points. Its count includes its share of the bonds, so a formally empty shell has one too.", "Energies are from the Fermi level, and states are counted down to −12 eV. A shell may have gaps between its marks, so its centre is a mean and needn't be a level. Weight in a distant band can pull a mark far out, and the centre too.", "Densities of states are of both spins, and are converged to about 5%, except beside narrow peaks and in dips. Those at the Fermi level are averaged over about 0.1 eV, so beside a steep edge they take in its tail.", "The rest of the states lies in shells that aren't named, such as most elements' outer s, or in no orbital, as between the atoms. Most metals' empty p shells aren't projected on, so their neighbours' counts and shares take in part of that weight.", "The empty d shells of Sr and Ca are projected on for the shares, and not for the counts.", "The d shells of Sr and Ca are wide enough to take in part of the neighbours' states, so their weight at the Fermi level can be too high."], "caution": "The crystal's structure or ground state is in some doubt; see the notes after the results.", "values": {"filled_shells": {"H 1s": {"electrons_per_atom": 1.6, "centre_eV": -4.17, "lower_mark_eV": -5.2, "upper_mark_eV": -3.5}}, "states_at_the_fermi_level_per_eV_per_atom": 0.22, "mean_states_per_eV_per_atom_in_ranges_from_the_fermi_level": {"−1.5 to 0 eV": 0.07, "−0.3 to 0 eV": 0.21, "0 to 0.3 eV": 0.3, "0 to 1.5 eV": 0.34}, "shares_at_the_fermi_level_percent": {"Sr 4d": 72, "Ca 3d": 11, "H 1s": 4, "the rest": 13}, "states_at_the_fermi_level_per_eV_per_atom_of_its_element": {"Sr 4d": 0.5, "Ca 3d": 0.48, "H 1s": 0.014}}, "structure": {"cell": {"a": 10.827, "c": 10.088}, "sites": [["Sr", "18f", 0.0522, 0.25, 0.6563], ["Ca", "3a", 0, 0, 0], ["H", "18f", 0.0439, 0.2393, 0.4087], ["H", "18f", 0.045, 0.2148, 0.9042]], "relaxed_in": "r²SCAN", "starting_structure": "a calculated one from the Alexandria database"}, "ground_state": {"method": "r²SCAN", "program": "our DFT code", "energy_above_hull_meV_per_atom": 60, "magnetic_order": "ferromagnetic"}, "notes_on_the_results": {"notes": ["Within 1.5 eV of the Fermi level the density of states, per eV and atom and averaged over about 0.1 eV, is highest (0.45) at +0.60 eV. Unaveraged, it is under 0.002, as in a gap or a very light band, from about −2.98 to −0.63 eV.", "The remaining notes are on the crystal's structure and ground state.", "DFT often gives a metal weak moments that the real one lacks, so this one's may not be real.", "The ground state's Fermi level lies about 0.6 eV above a gap of about 2.3 eV, with 2 electrons between them for every 19 atoms."]}, "run_times": {"this_property": ["Our DFT code, r²SCAN single point with density of states, 4 runs (19 atoms, 10×10×10 k-mesh for the density of states, spin-polarised): from 62 s (5×5×5 k-mesh) to 2.8 min (8×8×8 k-mesh) on 16 vCPUs, summing to 7.5 min.", "Of these, the runs added for the analysis of the shells (methods run: r²SCAN) used 36 vCPU-minutes.", "Of these, the runs added for the analysis of the Fermi level (methods run: r²SCAN) used 83 vCPU-minutes.", "A calculation may also rest on runs that weren't added for it."]}}